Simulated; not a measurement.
{"formula": "AuCrTe4", "space_group": "P2/m", "property": "band gap", "method": {"name": "HSE06, without phonons or spin–orbit coupling", "program": "dft", "known_error": "In our tests HSE06 left no gap in two magnets that are measured to have one of about 1 eV or more."}, "notes": ["The calculation keeps the crystal's symmetry, so it could miss a gap that needs orbitals or charges to order, or atoms to pair.", "The remaining notes are on the crystal's structure and ground state.", "r²SCAN+rVV10 can give a metal moments that are too large, or that the real one lacks, and can choose the wrong order."], "caution": "The crystal's structure or ground state is in some doubt; see the notes after the results.", "values": {"band_gap_eV": 0.0}, "structure": {"cell": {"a": 5.529, "b": 4.029, "c": 7.45, "beta": 90.97}, "sites": [["Au", "1a", 0, 0, 0], ["Cr", "1f", 0, 0.5, 0.5], ["Te", "2m", 0.2976, 0, 0.3798], ["Te", "2n", 0.2236, 0.5, 0.8298]], "relaxed_in": "r²SCAN+rVV10", "starting_structure": "a calculated one from the Materials Project"}, "ground_state": {"method": "r²SCAN+rVV10", "program": "dft", "energy_above_hull_meV_per_atom": 0, "band_gap_eV": 0.0, "band_gap_with_spin_orbit_eV": 0.0, "magnetic_order": "antiferromagnetic"}, "notes_on_the_results": {"notes": ["The bands touch, cross or nearly do, so any gap is under 0.05 eV.", "The band edges aren't followed once the gap has closed, so how far the bands overlap or have crossed is unknown.", "The remaining notes are on the crystal's structure and ground state.", "The ground state's bands, in r²SCAN+rVV10, touch or overlap only slightly, and that functional can close a real gap.", "Spin–orbit coupling takes the ground state's density of states at the Fermi level from 0.07 to 0.09 per eV per atom."]}, "run_times": {"this_property": ["HSE06 single point with band energies (12 atoms, 48 k-points, bands at 6 k-points, spin-polarised): 8.4 min on 16 vCPUs (AMD EPYC).", "HSE06 single point with band energies (12 atoms, 48 k-points, bands at 6 k-points, spin-polarised): 7.1 min on 32 vCPUs (AMD EPYC).", "PBEsol+U single point, 6 runs (12 atoms, 12 k-points, spin-polarised): 15 to 34 s each on 4 vCPUs (Intel Xeon), summing to 1.9 min.", "PBEsol+U search for the lowest filling of the orbitals (12 atoms, 12 k-points, spin-polarised, light settings): 48 s on 4 vCPUs (Intel Xeon).", "Together these used 6.2 vCPU-hours."]}}